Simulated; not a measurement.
{"formula": "Mg3ZrAg4", "space_group": "P4/mmm", "property": "magnetic ground state among collinear orders", "method": {"name": "r²SCAN", "program": "dft", "known_error": "On metals with no moment on V to Ni or in an f shell in our tests, it told rightly whether a magnet has a net moment or is an antiferromagnet in 4 of 7, gave moments to 7 of 18 that have no magnetic order, and made weak magnets' moments several times too large. Its competing phases and elements may have used any of our builds. Put on one zero, their energies agreed within 0.13 meV per atom in nine of ten, but about one magnetic run in fifty ended in another state."}, "notes": ["The moments are spins alone, and a site's is that within a sphere whose radius is about 0.4 of its atom's shortest bond.", "The polarisation is averaged over about 0.1 eV.", "r²SCAN can give a metal moments that are too large, or that the real one lacks, and can choose the wrong order."], "caution": "Some of these results are doubtful; see the notes after them.", "structure": {"cell": {"a": 3.241, "c": 14.111}, "sites": [["Mg", "1a", 0, 0, 0], ["Mg", "2g", 0, 0, 0.2425], ["Zr", "1b", 0, 0, 0.5], ["Ag", "2h", 0.5, 0.5, 0.1199], ["Ag", "2h", 0.5, 0.5, 0.3619]], "relaxed_in": "r²SCAN", "starting_structure": "a calculated one from the Alexandria database"}, "values": {"magnetic_order": "ferromagnetic", "kind_of_order_is_decided_in_this_method": false, "net_moment_μB_per_formula_unit": 0.78, "magnetisation_T": 0.061, "site_moments_μB": {"Zr": 0.49}, "spin_polarisation_at_fermi_level_percent": 1, "list_of_orders": [{"order": "spins opposed in none of the Zr–Zr pairs at 3.25 Å, none at 4.59 Å and all at 14.05 Å", "energy_meV_per_magnetic_atom": -0.8}, {"order": "parallel spins", "energy_meV_per_magnetic_atom": 0}, {"order": "spins opposed in none of the Zr–Zr pairs at 3.25 Å, none at 4.59 Å and half at 14.05 Å", "energy_meV_per_magnetic_atom": 0.2}, {"order": "spins opposed in 1/4 of the Zr–Zr pairs at 3.25 Å, half at 4.59 Å and none at 14.05 Å", "energy_meV_per_magnetic_atom": 12.0}]}, "ground_state": {"method": "r²SCAN", "program": "dft", "energy_above_hull_meV_per_atom": 29}, "notes_on_the_results": {"notes": ["By their coarse meshes of k-points, the list's energies can be several meV off.", "The magnetic order is undecided, since the lowest states are too close to rank with confidence. One of them has opposed spins and no net moment, and the values are for another.", "This is the lowest state found from ten collinear starts. The list's distances and energies, per Zr, are from rougher runs with fewer k-points, on the structure relaxed from parallel spins. With the two compared states relaxed and with the full k-points, the best other state lies 0.8 meV per Zr higher. The list leaves out further states, from +18.8 up."]}}